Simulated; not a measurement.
{"material": "amorphous Sr₀.₆Hf₀.₄O₁.₄ on GaN", "family": "amorphous insulators on GaN and silicon carbide", "design": {"channel": "GaN", "host": "Sr", "guest": "Hf", "share": 0.4, "nitrogen": 0}, "what": "one cell of amorphous Sr₀.₆Hf₀.₄O₁.₄", "formula": "Hf17Sr25O59", "method": "Quenched from the melt with the learned potential PET-MAD, which also gave the vibrations, and relaxed with its cell in r²SCAN (our DFT code). The gap with vibrations is from one snapshot, so its difference from the gap at rest is noisy. A gap is at Γ. It passes over one filled level for every 20 anions, and up to as many empty ones that are spread over fewer than ten atoms. The optical permittivity is from r²SCAN in VASP.", "check_against_measurements": {"summary": "Barriers for holes were compared with 18 photoemission values from three groups, mostly of simple oxides on GaN. A change of insulator within one group's values was 0.63 eV off, against 1.03 eV for predicting no change, but among the metal oxides alone it was hardly better than predicting no change. Barriers for electrons failed the same check (1.6 eV off, no better than no change), and oxynitrides, the interface's own dipole and the other properties are unchecked.", "properties": {"barrier for holes": {"bar": "missed, with an error in a change of 0.63 eV, where 0.5 was allowed and predicting no change gives 1.03", "least_change_taken_as_resolved": "0.65 eV"}}, "failed": {"barrier for electrons": "an error in a change of 1.63 eV, against a bar of 0.50 and 1.60 for predicting no change"}}, "known_limit": "Against 12 measured cases on GaN and SiC, ten of this method's conduction edges were within about 0.8 eV, as often high as low. MgO's was about 3 eV too low, and that of an oxide of Al and Ti 1.5 eV too high. So a change in the barrier for electrons between insulators was no better than predicting none.", "caveats": ["By our own rule, a cell is partly crystallised if its cations' strongest Bragg peak is over half a perfect crystal's. Glassy ones have 0.15 to 0.4 of it, and some lie between.", "The hybrid's gaps of these glasses can miss those of real films by about 2 eV either way. Silica's is 9.9 eV against a measured 8.9 (Afanas'ev and Stesmans, 2000), and MgO's barriers on GaN are 2.3 eV for holes and 0.1 for electrons, against a measured 1.2 and 2.8 (Supardan and colleagues, 2019)."], "quench_ps": 13.8, "partly_crystallised": false, "density_g_cm3": 6.067, "optical_permittivity_zz": 3.349, "gap_ev": {"r2scan": 3.665, "hse06": 4.636, "dielectric_dependent_pbe0": 5.795, "dielectric_dependent_pbe0_with_vibrations": 5.731}, "cations": {"Hf": {"anions_around": 5.529, "median_bond_angstrom": 2.061}, "Sr": {"anions_around": 5.88, "median_bond_angstrom": 2.53}}, "largest_force_left_ev_angstrom": 0.036, "structure_from_learned_potential": {"lattice_angstrom": [[11.993, 0.0, 0.0], [0.0, 11.993, 0.0], [0.0, 0.0, 11.993]], "sites_fractional": [["O", 0.6771, 0.4926, 0.4602], ["O", 0.5682, 0.3109, 0.3501], ["O", 0.5977, 0.6869, 0.8513], ["O", 0.646, 0.7735, 0.6174], ["Sr", 0.0078, 0.2943, 0.3215], ["O", 0.1928, 0.2926, 0.7414], ["O", 0.8997, 0.7337, 0.6198], ["O", 0.146, 0.5228, 0.7339], ["O", 0.9221, 0.2281, 0.5087], ["Hf", 0.4236, 0.2685, 0.2648], ["Hf", 0.6869, 0.8478, 0.1502], ["O", 0.9618, 0.8473, 0.8171], ["O", 0.6003, 0.6958, 0.1003], ["Hf", 0.5095, 0.4799, 0.4335], ["O", 0.4032, 0.6741, 0.7364], ["O", 0.1501, 0.7951, 0.6731], ["Hf", 0.7052, 0.6282, 0.9817], ["O", 0.0413, 0.0892, 0.3365], ["Sr", 0.7234, 0.579, 0.2659], ["O", 0.8157, 0.5963, 0.8445], ["Sr", 0.0236, 0.3637, 0.6443], ["Sr", 0.7851, 0.1448, 0.7021], ["Sr", 0.4881, 0.3009, 0.9848], ["Hf", 0.7846, 0.3582, 0.471], ["O", 0.4474, 0.8589, 0.4868], ["Hf", 0.4874, 0.5548, 0.8271], ["Sr", 0.018, 0.6453, 0.8424], ["Sr", 0.2532, 0.8837, 0.8194], ["O", 0.9387, 0.0229, 0.6516], ["O", 0.1054, 0.4271, 0.9476], ["Sr", 0.2997, 0.989, 0.4418], ["O", 0.4472, 0.9034, 0.7299], ["O", 0.4082, 0.4045, 0.7713], ["Sr", 0.4316, 0.5669, 0.1093], ["Hf", 0.5647, 0.1854, 0.4768], ["O", 0.8842, 0.4675, 0.5429], ["Hf", 0.2343, 0.4337, 0.844], ["Sr", 0.7104, 0.1659, 0.2185], ["Sr", 0.2511, 0.6335, 0.611], ["Sr", 0.9885, 0.5803, 0.1282], ["O", 0.6644, 0.7976, 0.3067], ["Hf", 0.1393, 0.0657, 0.2082], ["O", 0.1337, 0.3941, 0.459], ["O", 0.176, 0.0654, 0.8406], ["Sr", 0.4521, 0.7428, 0.3217], ["Sr", 0.9798, 0.6295, 0.4613], ["Hf", 0.21, 0.8038, 0.1239], ["Sr", 0.9363, 0.8744, 0.2999], ["O", 0.5614, 0.9357, 0.1081], ["O", 0.1048, 0.4534, 0.2331], ["O", 0.4129, 0.1798, 0.6885], ["O", 0.3157, 0.8537, 0.0097], ["O", 0.0871, 0.7312, 0.0284], ["O", 0.0739, 0.9183, 0.1559], ["O", 0.5222, 0.559, 0.2916], ["O", 0.4774, 0.3448, 0.5443], ["O", 0.608, 0.2237, 0.8092], ["O", 0.8084, 0.9621, 0.1696], ["O", 0.2689, 0.9395, 0.236], ["O", 0.4123, 0.1549, 0.4123], ["Sr", 0.7605, 0.8141, 0.7874], ["Hf", 0.2092, 0.4935, 0.353], ["O", 0.1682, 0.1096, 0.5455], ["O", 0.3538, 0.4092, 0.3729], ["Sr", 0.2869, 0.276, 0.5401], ["O", 0.6706, 0.0981, 0.3897], ["O", 0.7743, 0.7859, 0.0051], ["Sr", 0.1986, 0.3314, 0.1027], ["Sr", 0.046, 0.2178, 0.9012], ["O", 0.2931, 0.2797, 0.9357], ["O", 0.6615, 0.9827, 0.8231], ["Sr", 0.3964, 0.0361, 0.0987], ["O", 0.5929, 0.0671, 0.6008], ["O", 0.2857, 0.6811, 0.2024], ["O", 0.3452, 0.5405, 0.9232], ["O", 0.4569, 0.6207, 0.5156], ["O", 0.5189, 0.1901, 0.153], ["O", 0.0671, 0.1689, 0.1023], ["O", 0.9096, 0.6759, 0.2852], ["Hf", 0.5302, 0.0531, 0.7576], ["Sr", 0.5108, 0.8445, 0.9352], ["O", 0.8974, 0.2828, 0.7929], ["O", 0.4192, 0.0752, 0.8915], ["Sr", 0.9427, 0.9, 0.0084], ["O", 0.1763, 0.6308, 0.4292], ["Hf", 0.4859, 0.7704, 0.6226], ["O", 0.6142, 0.4695, 0.7346], ["Hf", 0.5375, 0.3269, 0.697], ["Hf", 0.0151, 0.0804, 0.5109], ["Sr", 0.6592, 0.9156, 0.4685], ["Hf", 0.2948, 0.1708, 0.8121], ["O", 0.387, 0.3777, 0.1462], ["O", 0.2736, 0.1758, 0.2236], ["O", 0.7975, 0.5267, 0.0746], ["O", 0.0154, 0.9103, 0.4825], ["Hf", 1.0, 0.8589, 0.6529], ["O", 0.817, 0.3382, 0.3122], ["O", 0.6797, 0.2779, 0.5794], ["Sr", 0.7673, 0.3994, 0.8792], ["Sr", 0.7426, 0.5922, 0.6364], ["O", 0.58, 0.493, 0.9629]]}, "structure_after_r2scan": {"lattice_angstrom": [[11.865, 0.065, -0.075], [0.065, 11.475, -0.007], [-0.075, -0.007, 12.402]], "sites_fractional": [["O", 0.6772, 0.5016, 0.4573], ["O", 0.57, 0.3137, 0.3517], ["O", 0.5848, 0.696, 0.8732], ["O", 0.6407, 0.7687, 0.627], ["Sr", 0.0239, 0.3144, 0.3486], ["O", 0.1909, 0.2861, 0.7447], ["O", 0.8946, 0.7308, 0.6293], ["O", 0.1421, 0.5259, 0.7408], ["O", 0.9158, 0.2284, 0.5094], ["Hf", 0.4204, 0.2689, 0.2675], ["Hf", 0.6894, 0.8492, 0.1494], ["O", 0.9697, 0.8433, 0.8196], ["O", 0.6157, 0.6828, 0.1175], ["Hf", 0.5083, 0.4875, 0.4306], ["O", 0.3936, 0.6762, 0.7312], ["O", 0.1525, 0.7979, 0.6541], ["Hf", 0.7026, 0.6208, 0.988], ["O", 0.0275, 0.0903, 0.33], ["Sr", 0.7271, 0.5672, 0.2652], ["O", 0.8049, 0.593, 0.8489], ["Sr", 0.0247, 0.3673, 0.6471], ["Sr", 0.7901, 0.148, 0.6927], ["Sr", 0.4883, 0.2892, 0.9873], ["Hf", 0.7855, 0.3592, 0.4669], ["O", 0.4632, 0.865, 0.4799], ["Hf", 0.48, 0.5627, 0.8306], ["Sr", 0.0091, 0.6274, 0.857], ["Sr", 0.2523, 0.8449, 0.8186], ["O", 0.9573, 0.0338, 0.6552], ["O", 0.1006, 0.428, 0.9469], ["Sr", 0.2993, 0.9843, 0.4369], ["O", 0.4423, 0.9085, 0.7258], ["O", 0.4012, 0.4047, 0.774], ["Sr", 0.4361, 0.5671, 0.1072], ["Hf", 0.5677, 0.1862, 0.478], ["O", 0.8895, 0.4694, 0.5338], ["Hf", 0.2319, 0.4323, 0.8477], ["Sr", 0.7146, 0.1728, 0.2282], ["Sr", 0.2457, 0.6153, 0.5989], ["Sr", 0.9841, 0.5715, 0.1298], ["O", 0.6893, 0.8102, 0.3053], ["Hf", 0.1329, 0.058, 0.211], ["O", 0.1466, 0.439, 0.4672], ["O", 0.1898, 0.0451, 0.8331], ["Sr", 0.4666, 0.7728, 0.3014], ["Sr", 0.9886, 0.6431, 0.4618], ["Hf", 0.2052, 0.7913, 0.1261], ["Sr", 0.918, 0.8754, 0.2975], ["O", 0.5429, 0.9187, 0.1267], ["O", 0.1118, 0.4564, 0.2379], ["O", 0.4137, 0.1799, 0.687], ["O", 0.313, 0.8429, 0.0172], ["O", 0.0851, 0.7233, 0.0281], ["O", 0.068, 0.9013, 0.1673], ["O", 0.5168, 0.5739, 0.295], ["O", 0.4753, 0.3502, 0.543], ["O", 0.6149, 0.2294, 0.8], ["O", 0.8031, 0.9775, 0.1565], ["O", 0.2694, 0.9309, 0.2341], ["O", 0.4138, 0.1544, 0.4134], ["Sr", 0.7609, 0.8032, 0.7942], ["Hf", 0.2232, 0.5297, 0.3356], ["O", 0.1625, 0.1159, 0.5212], ["O", 0.354, 0.4158, 0.366], ["Sr", 0.2852, 0.2839, 0.5366], ["O", 0.6837, 0.1005, 0.3988], ["O", 0.776, 0.7852, 0.0095], ["Sr", 0.193, 0.3291, 0.1003], ["Sr", 0.0507, 0.2018, 0.8884], ["O", 0.2882, 0.2717, 0.9362], ["O", 0.666, 0.9823, 0.8241], ["Sr", 0.3824, 0.0377, 0.0986], ["O", 0.6025, 0.0661, 0.6011], ["O", 0.2744, 0.6559, 0.207], ["O", 0.3393, 0.5476, 0.9248], ["O", 0.4484, 0.6204, 0.5205], ["O", 0.5169, 0.1837, 0.1615], ["O", 0.0787, 0.1406, 0.0829], ["O", 0.9116, 0.6662, 0.2849], ["Hf", 0.5368, 0.0549, 0.7506], ["Sr", 0.5115, 0.87, 0.9368], ["O", 0.9017, 0.2864, 0.7868], ["O", 0.4369, 0.0817, 0.8938], ["Sr", 0.9468, 0.9042, 0.0094], ["O", 0.1862, 0.6682, 0.4177], ["Hf", 0.4801, 0.7723, 0.6164], ["O", 0.6048, 0.4823, 0.7351], ["Hf", 0.5325, 0.3335, 0.694], ["Hf", 0.0066, 0.0765, 0.5032], ["Sr", 0.6798, 0.9081, 0.4794], ["Hf", 0.3008, 0.1623, 0.8107], ["O", 0.384, 0.375, 0.144], ["O", 0.2659, 0.1759, 0.2323], ["O", 0.7985, 0.5072, 0.0688], ["O", 0.9775, 0.9029, 0.4833], ["Hf", 0.999, 0.8589, 0.6603], ["O", 0.8245, 0.3478, 0.3137], ["O", 0.6797, 0.2871, 0.5787], ["Sr", 0.7598, 0.3886, 0.8765], ["Sr", 0.7455, 0.5847, 0.6332], ["O", 0.5767, 0.4857, 0.9618]]}, "run_times": ["r²SCAN and HSE06 on the channel's crystal in our DFT code (4 atoms): 11 s on 16 vCPUs (Intel Xeon).", "melt, quench and vibrations of the glass with PET-MAD, 6 runs (101 atoms): 1,459 to 1,551 s each on 4 vCPUs (AMD EPYC).", "r²SCAN relaxation of the glass in our DFT code, 6 runs (101 atoms): 190 to 636 s each on 16 vCPUs (AMD EPYC, Intel Xeon).", "levels of the glass in our DFT code, once with HSE06 and twice with dielectric-dependent PBE0, 6 runs (101 atoms): 449 to 887 s each on 16 vCPUs (AMD EPYC, Intel Xeon).", "melt and quench of the insulator on the channel with PET-MAD, 10 runs (285 atoms): 770 to 1,426 s each on 16 vCPUs (AMD EPYC, Intel Xeon).", "r²SCAN relaxation of the stack in our DFT code, 10 runs (375 atoms): 594 to 1,557 s each on 16 vCPUs (AMD EPYC, Intel Xeon)."]}